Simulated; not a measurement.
{"formula": "FeNiPd4", "space_group": "Cmmm", "property": "relaxed structure and formation energy", "method": {"name": "r²SCAN", "program": "dft", "known_error": "On magnetic metals in our tests, it missed measured formation enthalpies by 0.08 eV per atom and volumes by 2% on average. Its competing phases and elements may have used one too. Put on one zero, their energies agreed within 0.13 meV per atom in nine of ten, but about one magnetic run in fifty ended in another state."}, "notes": ["A learned potential took the relaxation's first steps, and DFT finished it. No distortion of lower symmetry was looked for, except any that an order of spins or orbitals brings, so the crystal may be unstable against one.", "The hull is built from a list of measured and predicted phases of these elements, in the same method. Most of those were relaxed by a learned potential and then loosely by DFT, which in a few left the potential's cell as it was.", "In our tests the cohesive energies of 22 transition metals missed by 0.4 eV per atom on average, and a compound carries its elements' errors in proportion.", "The states at the Fermi level are averaged over about 0.1 eV.", "A label such as Pd1 counts that element's sites, in the structure's order.", "Our list of phases has no other structure of this formula, so none was compared.", "r²SCAN puts the magnetic metals Cr, Fe and Co too low in energy beside many of their compounds, so one that has been made can seem unstable, most of all where that element is among its competing phases. In our tests, the formation energies of CoSb, Co₂P, Zr₂Co, HfCo₂, FeGe, FeSi and Cr₃Si lay about 0.1 to 0.2 eV per atom above measured ones, but those of Pt's alloys with Cr or Fe (CrPt₃, FePt, FePt₃ and Fe₃Pt) lay about as far below.", "r²SCAN can give a metal moments that are too large, or that the real one lacks, and can choose the wrong order."], "values": {"formation_energy_eV_per_atom": -0.139, "energy_above_hull_meV_per_atom": 0, "cohesive_energy_eV_per_atom": 4.42, "band_gap_eV": 0.0, "states_at_fermi_level_per_eV_per_atom": 0.6, "unenhanced_sommerfeld_coefficient_mJ_per_K2_per_mol_of_atoms": 1.42, "density_g_per_cm3": 10.8, "volume_Å3_per_atom": 13.85, "magnetic_order": "ferromagnetic", "kind_of_order_is_decided_in_this_method": true, "net_moment_μB_per_formula_unit": 5.53, "dimensions_of_bonding": 3, "is_polar": false, "nearest_neighbours_Å": {"Fe–Pd": 2.59, "Ni–Pd": 2.59}, "neighbours": {"Fe": "8 Pd (4 at 2.59 and 4 at 2.60 Å) and 4 Ni at 2.75 Å [cuboctahedron]", "Ni": "8 Pd (4 at 2.59 and 4 at 2.60 Å) and 4 Fe at 2.75 Å [cuboctahedron]", "Pd1": "2 Fe at 2.59 Å, 2 Ni at 2.59 Å and 8 Pd (4 at 2.75, 2 at 2.82 and 2 at 2.84 Å) [cuboctahedron]", "Pd2": "2 Ni at 2.60 Å, 2 Fe at 2.60 Å and 8 Pd (4 at 2.75, 2 at 2.81 and 2 at 2.82 Å) [cuboctahedron]"}, "shortest_distances_of_other_pairs_Å": {"Fe–Fe": 3.89, "Ni–Ni": 3.89}, "lowest_mixture_of_other_formulas": [{"formula": "Fe2NiPd6", "space_group": "Fmmm", "share_of_atoms": 0.5, "formation_energy_eV_per_atom": -0.155, "structure_is_from": "Alexandria"}, {"formula": "FeNi2Pd6", "space_group": "Fmmm", "share_of_atoms": 0.5, "formation_energy_eV_per_atom": -0.102, "structure_is_from": "OQMD"}], "energy_above_that_mixture_meV_per_atom": -10}, "structure": {"cell": {"a": 3.888, "b": 10.988, "c": 3.889}, "sites": [["Fe", "2a", 0, 0, 0], ["Ni", "2c", 0.5, 0, 0.5], ["Pd", "4i", 0, 0.344, 0], ["Pd", "4j", 0, 0.1576, 0.5]], "relaxed_in": "r²SCAN", "before_relaxation": {"source": "a guess, made by putting other elements into another crystal's structure, and relaxing or resizing it with learned potentials", "space_group": "Cmmm", "cell": {"a": 3.886, "b": 11.076, "c": 3.883}, "sites": [["Fe", "2a", 0, 0, 0], ["Ni", "2c", 0.5, 0, 0.5], ["Pd", "4i", 0, 0.3435, 0], ["Pd", "4j", 0, 0.1578, 0.5]]}}, "notes_on_the_results": {"notes": ["The formation energy is relative to ferromagnetic bcc Fe, ferromagnetic fcc Ni and fcc Pd (ferromagnetic in r²SCAN, unlike the real metal; the moments lower it by about 10 meV per atom).", "The relaxed crystal is itself among the listed phases, one built by analogy with a form of NiPd₄Al."]}, "run_times": {"relaxation_and_ground_state": ["The learned potential PET-OMat, first guess at the structure, which DFT may not use (6 atoms): 7 s on 4 vCPUs (Intel Xeon).", "r²SCAN single point, 8 runs (6 atoms): from 9 s (120 k-points, spin-polarised) to 37 s (972 k-points, spin-polarised) on 4 vCPUs (AMD EPYC), summing to 2.5 min.", "r²SCAN single point, 8 runs (spin-polarised): from 11 s (12 atoms, 270 k-points, light settings) to 51 s (24 atoms, 308 k-points) on 16 vCPUs (AMD EPYC), summing to 3.1 min.", "r²SCAN relaxation, 4 runs (spin-polarised): from 15 s (6 atoms, 480 k-points, 6 steps) to 69 s (24 atoms, 308 k-points, 5 steps) on 16 vCPUs (AMD EPYC), summing to 2.1 min.", "r²SCAN single point (6 atoms, 540 k-points, spin-polarised, light settings): 48 s on 4 vCPUs (AMD EPYC).", "r²SCAN single point with band energies (6 atoms, 972 k-points, bands at 375 k-points, spin-polarised): 33 s on 16 vCPUs (AMD EPYC).", "Together these used 1.8 vCPU-hours."]}}